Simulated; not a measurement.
{"property": "XPS core-level shifts at a defect", "host": "monoclinic ZrO₂", "formula": "ZrO2", "space_group": "P2_1/c", "defect": "Ti on a site of Zr next to Y on a site of Zr", "symbol": "Ti_Zr–Y_Zr(-1)", "charge": -1, "series": ["Core-level shifts of Ti in monoclinic ZrO₂", "Core-level shifts of Y in monoclinic ZrO₂", "Core-level shifts of the host's atoms around a guest on a site of Zr next to Y on a site of Zr in monoclinic ZrO₂"], "method": "Every value is calculated by DFT, and not measured, in the plane-wave PAW program VASP 6.6.1. The cell has 144 sites, on a lattice from r²SCAN in our DFT code, with one mean-value k-point, a cutoff of 410 eV and the PAW files O, Ti_sv, Y_sv and Zr_sv. The start is the lowest state of this charge in an earlier search of many sites, shapes and spins, in r²SCAN and HSE06. Its relaxation is in the meta-GGA r²SCAN, as a closed shell. That state's bonds, charges and core levels are used to choose at most three atoms, within 5.5 Å of the defect. On that structure, r²SCAN, the screened hybrid HSE06 and the GGA PBEsol give each one's binding energy as the difference of two total energies (ΔSCF), without and with a whole core hole. Its electron leaves the cell, the valence electrons relax, and the atoms and the other core electrons are held. The hole has no spin, and there is no spin–orbit coupling. Such an energy holds a constant of the PAW file, so only its shift is given, from a reference in the same supercell. Our own code aligns each cell with the perfect one by its far atoms' core levels, and takes out the potential of a charged defect's images, as Kumagai and Oba's point charges (Phys. Rev. B 89, 195205) in the crystal's calculated static permittivity. Bader charges are from critic2, with the smooth valence density summed in the whole density's basins, so they can differ from all-electron ones. The warm-ups start from neutral atoms' density, which in a charged cell draws a harmless warning from VASP's mixer (BRMIX).", "definitions": "A positive shift is to a higher binding energy. It's that between two peaks of one sample, with one Fermi level, in the limit of few defects. A defect that moves the Fermi level also moves all the peaks together, which isn't counted. A charged defect's own potential is counted, with no screening by free carriers or by a nearby defect of the other sign. The initial-state part is from the Kohn–Sham core level in the ground state, and the screening part is the rest, which is negative where the electrons screen the hole better than at the reference. The final state is the one that an SCF with a closed shell reached, and there are no satellites, widths or intensities. Few atoms lie beside a dilute defect, so a shift doesn't show that its peak could be seen. A small v is a vacancy.", "lab_check": "This method missed its lab check, whose mark was a mean miss of 25%. On 36 shifts of a host's atom with one or two known bonds changed, r²SCAN's mean miss was 0.63 eV, or 56% of the measured shifts' mean size (59% in HSE06 and 52% in PBEsol). Of the 34 that were measured at 0.3 eV or more, it gave 33 the right sign and 1 almost no shift, but it gave the smaller shift of Si–H in silicon the wrong sign. All are lines of O, C, Si, Ge or As, so no metal's line was checked, and none was measured at a lone defect in a bulk crystal. They are of the same bond at a surface, at an interface or in a film, where its strain, screening and charge differ. Our shift was too large in 13 of the 14 where our defect was charged (mostly O–H), and too small in 15 of the 22 where it was neutral. On 6 shifts between two forms of a guest, mostly in heavily doped or implanted samples, r²SCAN's mean miss was 2.55 eV (89%), with every sign right. Most of that miss is from two shifts in SiO₂ between forms of opposite charge, which it made about 2.5 times too large.", "known_error": "In our tests in r²SCAN, a cell about twice as large moved 35 shifts at 16 charged defects by a mean 0.02 eV (1.5% of their mean size) and at most 0.08, and 12 shifts at 6 neutral ones by a mean 0.04 eV (6%) and at most 0.15, at a deep defect in silicon. A cutoff of 600 eV with harder PAW files for the light elements moved 20 shifts by a mean 0.01 eV (0.7%). Like atoms' core levels in the perfect cells differ by up to 0.04 eV, and mostly by under 0.01, so a shift of under 0.1 eV means little. Searching 61 defects again, with three times the random moves, found a lower state at 7 of their 183 stable charges (4%).", "lines": [{"line": "Ti 2p", "atom": "Ti1", "which": "the defect's own Ti", "neighbours_in_r²SCAN": "7 O at 1.82 to 2.54 Å", "Bader_charge_in_r²SCAN_e": 2.31, "against": "the line of Ti_Zr(0) in the same crystal", "shift_eV": {"r²SCAN": -0.24, "HSE06": -0.25, "PBEsol": -0.23}, "agreement_between_methods": "The three methods agree on the sign. They span 0.02 eV, or 8% of their mean size.", "parts_in_r²SCAN_eV": {"initial_state": -0.35, "screening": 0.11}, "alignment_and_images_included_in_r²SCAN_eV": -0.2, "reference_sites_in_r²SCAN": [{"neighbours": "7 O at 1.88 to 2.33 Å", "Bader_charge_e": 2.31}]}, {"line": "Y 3d", "atom": "Y2", "which": "the defect's own Y", "neighbours_in_r²SCAN": "7 O at 2.17 to 2.36 Å", "Bader_charge_in_r²SCAN_e": 2.23, "against": "the line of Y_Zr(-1) in the same crystal", "shift_eV": {"r²SCAN": 0.2, "HSE06": 0.21, "PBEsol": 0.19}, "agreement_between_methods": "The three methods agree on the sign. They span 0.02 eV, or 10% of their mean size.", "parts_in_r²SCAN_eV": {"initial_state": 0.21, "screening": -0.01}, "alignment_and_images_included_in_r²SCAN_eV": -0.04, "reference_sites_in_r²SCAN": [{"neighbours": "7 O at 2.17 to 2.36 Å", "Bader_charge_e": 2.23}]}, {"line": "O 1s", "atom": "O3", "which": "the O whose bonds the defect changes most, or one of several such, which is on or near a site of its own, 1.8 Å from the nearest part of the defect", "neighbours_in_r²SCAN": "1 Ti at 1.82 Å, 1 Zr at 2.18 Å and 1 Y at 2.26 Å", "Bader_charge_in_r²SCAN_e": -1.22, "against": "the line of O on the same kind of site in the perfect crystal", "shift_eV": {"r²SCAN": -0.12, "HSE06": -0.11, "PBEsol": -0.13}, "shift_from_the_mean_line_of_all_its_sites_eV": {"r²SCAN": -0.34, "HSE06": -0.36, "PBEsol": -0.35}, "agreement_between_methods": "The three methods agree on the sign. They span 0.02 eV, or 17% of their mean size.", "parts_in_r²SCAN_eV": {"initial_state": 0.07, "screening": -0.19}, "alignment_and_images_included_in_r²SCAN_eV": -0.25, "reference_sites_in_r²SCAN": [{"share": 0.5, "neighbours": "4 Zr at 2.15 to 2.27 Å", "Bader_charge_e": -1.36, "shift_from_the_mean_eV": 0.22}, {"is_this_atom's": true, "share": 0.5, "neighbours": "3 Zr at 2.05 to 2.16 Å", "Bader_charge_e": -1.3, "shift_from_the_mean_eV": -0.22}]}], "structure_in_r²SCAN": {"shape": "One Ti lies on a 7-fold site of Zr, with 7 O at 1.82 to 2.54 Å. One Y lies on a 7-fold site of Zr, with 7 O at 2.17 to 2.36 Å. Those two atoms are 3.83 Å apart.", "largest_force_eV_per_Å": 0.03, "triplet_above_the_closed_shell_at_this_structure_and_k_point_eV": 3.82, "nearest_and_most_shifted_atoms": {"columns": "atom, x, y and z (Å from the defect's middle), Bader charge (e), and initial-state shift (eV; O 1s, Ti 2p, Y 3d and Zr 3d) from its own site in the perfect crystal, or for one of the defect's own atoms from its reference", "rows": ["Ti1 1.398 1.287 -0.234 +2.31 -0.35", "Y2 -1.398 -1.287 0.234 +2.23 +0.21", "O3 0.471 -0.067 0.559 -1.22 +0.07", "O4 -0.166 2.372 -0.481 -1.24 +0.09", "O5 0.724 0.629 -2.042 -1.27 +0.02", "O6 2.114 2.636 1.162 -1.33 -0.14", "O7 2.985 0.201 -1.107 -1.34 -0.16", "O8 -0.200 -2.933 -0.521 -1.31 -0.51", "O9 -2.148 0.230 -1.230 -1.37 -0.34", "O10 -0.597 -2.024 2.210 -1.31 -0.39", "O11 2.567 2.836 -1.409 -1.34 -0.22", "O12 -3.051 -2.500 1.292 -1.37 -0.39", "O13 -2.586 0.277 1.496 -1.36 -0.25", "O14 -2.608 -2.430 -1.443 -1.37 -0.35", "O15 2.759 0.122 1.569 -1.32 -0.54", "Zr16 -1.008 1.706 -2.391 +2.66 -0.15", "Zr17 3.291 1.671 2.851 +2.65 -0.27", "Zr18 1.484 -3.966 -0.190 +2.65 -0.26"]}, "references": {"Ti_Zr(0)": "One Ti lies on a 7-fold site of Zr, with 7 O at 1.88 to 2.33 Å.", "Y_Zr(-1)": "One Y lies on a 7-fold site of Zr, with 7 O at 2.17 to 2.36 Å."}, "primitive_cell_Å": ["5.1534 0.0000 -0.0098", "0.0000 5.2249 0.0000", "-0.8617 0.0000 5.2606"], "supercell_matrix": [[-1, -2, -1], [1, -2, 1], [-2, 1, 1]], "nearest_image_Å": 12.5}, "run_times": ["r²SCAN relaxation in VASP, with core levels and a triplet's single point, 3 runs (144 atoms): 869 to 1,550 s each on 16 vCPUs (AMD EPYC, Intel Xeon).", "r²SCAN relaxation of the perfect cell in VASP, with core levels and Bader charges (144 atoms): 405 s on 16 vCPUs (AMD EPYC).", "r²SCAN single point in VASP, and its Bader charges in critic2, 4 runs (144 atoms): 231 to 346 s each on 16 vCPUs (AMD EPYC).", "r²SCAN single points without a core hole and with each, in VASP, from a semilocal warm-up, 4 runs (144 atoms): 598 to 1,500 s each on 16 vCPUs (AMD EPYC).", "HSE06 single point without a core hole, in VASP, from a semilocal warm-up, 4 runs (144 atoms): 667 to 1,500 s each on 16 vCPUs (AMD EPYC, Intel Xeon).", "HSE06 single point with a core hole, in VASP, from a semilocal warm-up, 7 runs (144 atoms): 1,145 to 9,614 s each on 16 vCPUs (AMD EPYC, Intel Xeon).", "PBEsol single points without a core hole and with each, in VASP, from a semilocal warm-up, 4 runs (144 atoms): 289 to 879 s each on 16 vCPUs (AMD EPYC, Intel Xeon).", "PBEsol single point without a core hole, in VASP, from a semilocal warm-up (144 atoms): 140 s on 16 vCPUs (AMD EPYC)."]}